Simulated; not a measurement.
{"series": "Defects on a site of N in rock-salt ZrN", "what_changes": "the guest", "about": "These values are gathered from the members' own records, and the series may have further members that aren't given here. A pair of members is compared in the methods that have both. The methods disagree on it if two put it in opposite orders, each by more than any stated margin, and it's otherwise too close to tell if one is within that margin. Signs are counted likewise. A percentage is null where the mean size is within the margin. Agreement between methods doesn't show that they're right.", "quantities": [{"quantity": "the relaxation volume, in Å³", "methods_and_checks": ["Plane-wave PAW DFT, from supercells' stresses, with each method on its own lattice. On about 4×4×4 k-points the main method (PBEsol, or RPBE in Fe, Co and Ni) missed 63 measured volumes of solutes and vacancies in elemental metals by just over 25% of their mean size on average, with every clear sign right, which narrowly fails a mark that was set beforehand. It was worst in iron and for both vacancies that were checked, whose contractions came out about twice the measured ones. No compound was checked. The series' departures from straight lines depend on the k-mesh, and are unsure."], "members": [{"member": "B on a site of N", "PBEsol": 4.6, "r²SCAN": 4.9, "RPBE": 4.8}, {"member": "C on a site of N", "PBEsol": 2.0, "r²SCAN": 2.1, "RPBE": 2.0}, {"member": "Cl on a site of N", "PBEsol": 10.7, "r²SCAN": 11.8, "RPBE": 12.6}, {"member": "F on a site of N", "PBEsol": 3.7, "r²SCAN": 4.0, "RPBE": 5.0}, {"member": "H on a site of N", "PBEsol": 0.0, "r²SCAN": 0.0, "RPBE": 0.0}, {"member": "O on a site of N", "PBEsol": 0.2, "r²SCAN": 0.3, "RPBE": 0.7}, {"member": "S on a site of N", "PBEsol": 10.6, "r²SCAN": 11.3, "RPBE": 11.7}, {"member": "Si on a site of N", "PBEsol": 13.5, "r²SCAN": 14.1, "RPBE": 14.6}, {"member": "a vacancy of N", "PBEsol": 0.3, "r²SCAN": 0.3, "RPBE": 0.3}], "agreement": {"margin": 0.7, "all methods": {"on_each_member's_sign": {"agree": 6, "disagree": 0, "too_close_to_tell": 3}, "on_each_pair's_order": {"agree": 31, "disagree": 0, "too_close_to_tell": 5}}, "r²SCAN against PBEsol": {"on_each_member's_sign": {"agree": 6, "disagree": 0, "too_close_to_tell": 3}, "on_each_pair's_order": {"agree": 32, "disagree": 0, "too_close_to_tell": 4}, "mean_difference": 0.356, "mean_absolute_difference_as_percent_of_the_mean_size": 7.0, "mean_absolute_difference_in_changes_between_members_as_percent_of_their_mean_size": 7.1}, "RPBE against PBEsol": {"on_each_member's_sign": {"agree": 6, "disagree": 0, "too_close_to_tell": 3}, "on_each_pair's_order": {"agree": 31, "disagree": 0, "too_close_to_tell": 5}, "mean_difference": 0.678, "mean_absolute_difference_as_percent_of_the_mean_size": 13.4, "mean_absolute_difference_in_changes_between_members_as_percent_of_their_mean_size": 13.4}}}]}